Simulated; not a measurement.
{"formula": "NaFe3Cl12", "space_group": "R3c", "property": "Bader charges", "method": {"name": "r²SCAN+U+rVV10 (U = 2.5 eV on Fe), with Bader's analysis of the density", "program": "our DFT code", "known_error": "In our tests on over 100 crystals, our DFT code's and VASP's mean charges of an element differed by 0.01 e in the median, and by about 0.3 e at most, in perchlorates, where our DFT code's match a calculation with all the electrons."}, "notes": ["Sites are numbered by element in the order of the structure's list, and are given only where an element's atoms differ by 0.05 e or more.", "A Bader charge is not an oxidation state: in a salt it's usually smaller, and in an alloy it also counts how the atoms share the space.", "Our own script averages the atoms' charges, and gives any maximum of the density on a bond between two like atoms of a non-metal or metalloid to those atoms.", "Electrons between the atoms, as in an electride, count as an atom's unless the density has a maximum there.", "The remaining notes are on the crystal's structure and ground state.", "r²SCAN+U+rVV10 can choose the wrong magnetic order, or give one to a crystal that really has none."], "caution": "The crystal's structure or ground state is in some doubt; see the notes after the results.", "values": {"mean_charges_e": {"Na": 0.89, "Fe": 1.59, "Cl": -0.47}, "charges_of_unlike_sites_e": {"Cl1": -0.55, "Cl2": -0.47, "Cl3": -0.4, "Cl4": -0.48}, "mean_basin_volumes_Å3": {"Na": 9.3, "Fe": 10.9, "Cl": 32.3}}, "structure": {"cell": {"a": 10.077, "c": 31.392}, "sites": [["Na", "6a", 0, 0, 0], ["Fe", "18b", 0.0147, 0.306, 0.1101], ["Cl", "18b", 0.084, 0.5197, 0.7199], ["Cl", "18b", 0.0758, 0.5125, 0.8338], ["Cl", "18b", 0.0894, 0.5638, 0.4518], ["Cl", "18b", 0.1002, 0.5546, 0.1029]], "relaxed_in": "r²SCAN+U+rVV10 (U = 2.5 eV on Fe)", "starting_structure": "a calculated one from the Alexandria database"}, "ground_state": {"method": "r²SCAN+U+rVV10", "program": "our DFT code", "energy_above_hull_meV_per_atom": 164, "magnetic_order": "ferromagnetic"}, "notes_on_the_results": {"notes": ["The basins leave out 7% of the cell, where the density is under 0.001 electrons per bohr³.", "The remaining notes are on the crystal's structure and ground state.", "The crystal's relaxation moved far from the starting structure.", "The ground state's Fermi level lies about 0.3 eV below a gap of about 2.2 eV, with 4 holes between them for every 32 atoms.", "The crystal comes out as a metal with its U, which suits insulators: a U favours moments, and an order of charges or orbitals that would open a gap can be missed."]}, "run_times": {"this_property": ["Our DFT code, r²SCAN+U+rVV10 single point with Bader charges (32 atoms, 100 k-points, spin-polarised): 5.5 min on 16 vCPUs (Intel Xeon)."]}}